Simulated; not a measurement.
{"formula": "ScFe2B2C", "space_group": "I4/mmm", "property": "optical response and colour of a metal", "method": {"name": "r²SCAN", "program": "dft", "known_error": "In our tests on 21 metals, its reflectance near 633 nm missed the measured one by 4 percentage points in the median, but by 19 to 28 in copper, TiN and AuAl₂, and in an earlier test by 38 in VN."}, "notes": ["The spectrum is that of independent particles, without local fields or spin–orbit coupling. The free electrons' damping isn't calculated, but taken as 0.1 eV. The transitions between bands are smeared by 0.1 eV, and their lifetimes, which would smooth peaks and dips, are left out.", "A reflectance is a flat surface's at normal incidence, and the colour is that of its mirror reflection in daylight. They and ε are means over polarisations. The film is free-standing and has that mean ε, and the sunlight is AM1.5G. The sphere is far smaller than the wavelength, and a value for a range is a mean over photon energy. The dip is the lowest clear local minimum from 390 to 750 nm, and its place is only rough.", "These are the figures of the magnetic order that is given, and can change much with that order. The plasma energy and colour can be far off if the moments are false.", "The lowest plasmon is taken as the first energy at which ε₁ rises through zero with an ε₂ under 2, or under 5 if that zero is sharp. The strongest peak of energy loss can lie far higher. Over 8 eV ε₁ often grazes zero, so the plasmon can be many eV wide, and another zero could have counted. Its energy hasn't been tested against measurement.", "The remaining notes are on the crystal's structure and ground state.", "r²SCAN puts the magnetic metals Cr, Fe and Co too low in energy beside many of their compounds, so one that has been made can seem unstable, most of all where that element is among its competing phases.", "r²SCAN can give a metal moments that are too large, or that the real one lacks, and can choose the wrong order."], "values": {"unscreened_plasma_energy_of_free_electrons_eV": 3.49, "least_unscreened_plasma_energy_over_polarisations_eV": 2.34, "polarisation_of_plasmon_and_onset": "across c", "lowest_plasmon_eV": 20.34, "interband_onset_eV": null, "reflectance_percent": {"450 nm": 49, "550 nm": 57, "633 nm": 57, "650 nm": 57}, "permittivity_at_633_nm": {"ε1": -1.7, "ε2": 22}, "dip_in_reflectance": {"wavelength_nm": 420, "reflectance_percent": 46}, "interband_ε2": {"0.5 eV": 39, "0.75 eV": 38, "1 eV": 35, "1.25 eV": 31, "1.5 eV": 30, "2 eV": 22, "3 eV": 13, "5 eV": 7.5}, "plasmonic_quality_−ε1/ε2_at_633_nm": 0.08, "colour_CIELAB": {"L*": 80, "a*": -1, "b*": 7, "C*": 7}, "sunlight_absorbed_by_an_opaque_piece_percent": 42, "daylight_through_a_10_nm_film_percent": 24, "width_of_hyperbolic_range_eV": 0.0, "absorption_of_a_small_sphere_in_water_um2_per_um3": {"400 to 700 nm": 17, "700 to 1350 nm": 5.0}, "mean_interband_ε2_from_800_to_2500_nm": 34}, "structure": {"cell": {"a": 3.338, "c": 11.187}, "sites": [["Sc", "2a", 0, 0, 0], ["Fe", "4d", 0, 0.5, 0.25], ["B", "4e", 0, 0, 0.369], ["C", "2b", 0, 0, 0.5]], "relaxed_in": "r²SCAN", "starting_structure": "a guess, made by putting other elements into a structure that a learned potential had relaxed, and scaling its cell"}, "ground_state": {"method": "r²SCAN", "program": "dft", "energy_above_hull_meV_per_atom": 124, "magnetic_order": "antiferromagnetic"}, "notes_on_the_results": {"notes": ["The free electrons' plasma energy is 3.49 eV (3.9 across c and 2.3 along c). The plasmon is given for light polarised across c, where the crystal conducts best. That polarisation's ε₁ first rises through zero at 1.58 eV, but with an ε₂ of 18 that is too damped to count as a plasmon. The lowest zero that is sharp, or has little loss, is the plasmon at 20.34 eV.", "For light polarised across c, the ε₂ of the transitions between bands is already over 1 at 0.3 eV, the lowest energy that is looked at, so no onset is given. A clear window, in which it stays under 1 just above the plasmon, is looked for only where the plasmon lies under 5 eV.", "At 633 nm, by axis, ε is 3.6 + 20i across c and −12 + 26i along c. Depending on the polarisation, it reflects 51% across c and 68% along c, a contrast of 17 points.", "The absorption of a small sphere of it in water has no strong, clear peak between 0.5 and 5 eV, but rises to 51 μm² per μm³ by 5 eV. The sphere's plasmon needs ε₁ near −3.5 and a small ε₂.", "From 0.3 eV, the lowest energy that is looked at, to 1.57 eV, ε₁ is negative for one polarisation and positive for another, and that is the widest of several such stretches. But to count as hyperbolic it has to be larger in size than ε₂ in both, and no such range is 0.05 eV wide. Within that stretch it comes nearest at 0.48 eV, where ε is −43 + 47i across c and 32 + 56i along c."]}, "run_times": {"this_property": ["r²SCAN single point with independent-particle optics (12 atoms, 726 k-points, 363-point k-mesh for the optics, 127 bands, k·p interpolation between the k-points, spin-polarised): 43 s on 16 vCPUs (AMD EPYC)."]}}